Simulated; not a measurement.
{"material": "amorphous SiO₂/largely crystalline HfO₂ with an oxide layer of Nb", "family": "dipole layers between amorphous silica and largely crystalline hafnia", "design": {"dopant": "Nb", "codopant": null, "share": 50}, "added_cations_1e14_per_cm2": {"Nb": 7.26}, "method": "Learned potentials made this structure. NEP89 quenched the two films, and PET-MAD relaxed them, and then, with every mass set to 25 u, melted the middle of the stack at 5000 K, held it at 3200 K for 4.5 ps, cooled it to 1400 K in 9 ps and then to 100 K, and relaxed it. r²SCAN at 500 eV (PAW, Γ point, dipole correction) then relaxed it for up to 12 steps, towards 0.12 eV/Å. Atoms tagged 0 stayed where the potentials put them, and those tagged 2 moved as one body. The undoped stacks' and crystalline oxides' values were calculated beforehand in the DFT code, with the same PAW files. A threshold shift is the vacuum step of a blank, which is the same stack with a layer of HfO₂, less this stack's.", "check_against_measurements": "This method missed its check: for six elements, differences between mean shifts were 0.32 V off, where 0.25 was allowed and predicting no change gives 0.44. That supports a large change's direction, and not its size. The other quantities are unchecked. No measured shift was compared for Nb.", "limits": "There is no silicon channel, gate metal or fixed charge, and the layer was put at the interface by hand. The potentials have no explicit long-range electrostatics. PET-MAD's energies favour large dipoles more than r²SCAN's do, so it probably exaggerates differences between layers. The slab's free faces can set its gap. The melt's height is fixed by an assumed volume for each oxide, which the added thickness mostly repeats.", "note": "This is one small glass. Its step scatters from glass to glass by 0.6 to 1.2 V, depending on the layer, so only the mean of many is a prediction. A state's shares are as the DFT code divides it among the atoms, and another division would give other shares.", "zero_of_the_shifts": "The blank only adds HfO₂ to HfO₂, which should shift nothing, yet its vacuum step lies 0.26 ± 0.05 V from that of the stack with no layer, for an unknown cause. So the zero of these shifts is unsure by about that much, and those from the blank were mostly more negative than the measured ones. This layer's mean shift is negative from the blank and positive from the stack with no layer, so the calculation doesn't show which way it moves a threshold.", "threshold_shift_of_all_cells_V": {"mean": -0.194, "standard_error": 0.054, "cells": 128, "mean_from_the_stack_with_no_layer": 0.071}, "r2SCAN": {"vacuum_step_hafnia_less_silica_eV": -0.758, "slab_gap_eV": 2.84, "highest_filled_state_shares": {"O": 0.96, "Si": 0.0, "Hf": 0.04, "Nb": 0.0}, "lowest_empty_state_shares": {"O": 0.31, "Si": 0.0, "Hf": 0.05, "Nb": 0.64}, "threshold_shift_V": -0.624, "largest_force_left_eV_per_angstrom": 0.089, "dopants": {"Nb": {"effective_coordination_number": 4.56, "oxygen_bond_angstrom": 1.907, "share_of_its_oxygens_on_Si": 0.21, "share_of_its_oxygens_on_Hf": 0.58}}, "Si_O_Si_bridges": 44, "oxygens_on_one_Si": 8, "O_O_bonds": 0}, "structure_from_the_learned_potentials": {"cell_angstrom": [10.5, 10.5, 30.0], "elements": "O O O O O O O O Si O Si O O O Si O Si O O Si O Si O O Si Si Si O O O Si O O O Si O Si O O O Si O O O O O O O O Si Si Si Si O Si O O O O Si O O Si O Si O Si O O O Si Si Hf O O Hf Hf O O O O Hf O O O O O Hf O Hf O O O O Hf O O Hf O Hf O Hf O O O O O O Hf O O O O Hf Hf Hf O Hf O O Hf O O O Hf O Hf O O O Hf Hf O O Hf O Hf O O O Hf O Hf O O O O O O O O O O O O Nb Nb O O Nb O O O O Nb Nb O Nb Nb O Nb O", "tags": "0010101011011011001010000001111001010101011010001010001011110011101010112121222212122121111211212112121222112222121121221121221221221121111212111111111111111111111111111111", "positions_angstrom": [[5.346, 7.885, 5.591], [6.791, 5.822, 5.992], [9.604, 0.539, 12.565], [0.037, 2.566, 6.807], [6.306, 6.654, 11.763], [3.437, 4.273, 8.226], [6.22, 2.421, 14.554], [1.665, 0.792, 5.839], [5.852, 7.42, 13.118], [6.109, 0.555, 10.155], [1.586, 2.216, 6.601], [7.257, 4.859, 10.039], [0.322, 9.277, 10.87], [2.336, 8.826, 7.338], [7.233, 10.185, 9.405], [1.884, 3.355, 10.191], [7.77, 0.373, 6.44], [4.191, 5.452, 5.968], [6.332, 4.212, 12.52], [1.474, 7.513, 7.814], [5.328, 1.84, 12.218], [8.383, 5.905, 6.261], [7.542, 0.557, 8.036], [5.347, 9.317, 7.788], [9.937, 8.491, 6.051], [5.214, 8.133, 8.902], [2.143, 9.734, 5.977], [0.222, 3.925, 12.044], [3.746, 0.038, 11.159], [4.766, 6.536, 13.945], [9.94, 0.12, 11.044], [5.153, 6.782, 7.987], [8.458, 3.424, 8.127], [1.832, 2.022, 12.614], [2.932, 2.97, 9.041], [4.166, 8.166, 10.075], [5.375, 6.476, 6.39], [3.491, 5.475, 17.009], [8.534, 5.994, 7.887], [2.44, 8.317, 11.883], [9.028, 3.075, 6.629], [1.399, 0.544, 15.402], [9.86, 5.005, 9.869], [8.937, 9.77, 6.141], [0.364, 6.686, 11.654], [9.098, 7.178, 5.515], [3.725, 9.862, 5.536], [1.899, 6.135, 7.034], [8.606, 10.308, 10.228], [8.52, 4.809, 8.997], [3.856, 8.956, 11.46], [2.922, 4.879, 6.795], [5.168, 9.394, 6.159], [10.449, 7.977, 7.506], [8.89, 0.074, 13.92], [0.84, 8.941, 5.272], [6.728, 8.604, 9.507], [0.207, 1.482, 10.572], [7.268, 10.429, 13.643], [1.007, 2.669, 11.358], [6.382, 10.398, 5.726], [2.355, 1.893, 7.988], [1.167, 7.899, 10.93], [4.196, 2.305, 9.82], [5.491, 3.069, 13.255], [8.192, 1.866, 5.932], [4.823, 1.209, 10.807], [2.261, 3.598, 6.004], [1.58, 7.397, 9.433], [8.988, 4.465, 5.777], [10.078, 5.29, 11.454], [7.135, 5.277, 11.605], [3.895, 2.348, 24.302], [10.37, 3.367, 18.128], [2.606, 4.101, 24.672], [7.478, 5.739, 20.425], [1.229, 4.1, 23.203], [0.107, 9.35, 22.906], [7.887, 5.843, 22.712], [7.881, 9.345, 22.711], [5.142, 2.972, 18.018], [3.891, 9.348, 24.303], [2.96, 5.568, 11.871], [5.36, 5.849, 22.905], [5.046, 7.598, 24.724], [9.425, 5.662, 19.869], [2.633, 9.348, 22.72], [10.29, 2.045, 16.488], [7.344, 5.303, 18.452], [0.876, 2.462, 19.829], [6.484, 9.522, 18.495], [7.851, 7.597, 24.664], [3.622, 0.19, 17.715], [6.02, 0.847, 16.417], [1.228, 7.601, 23.204], [1.539, 0.703, 20.843], [2.6, 0.598, 24.674], [4.919, 9.103, 17.233], [0.478, 6.009, 17.718], [3.897, 5.848, 24.3], [7.928, 8.833, 16.524], [6.48, 4.1, 23.197], [6.203, 0.794, 21.122], [10.292, 7.601, 24.728], [5.047, 4.099, 24.725], [2.603, 7.601, 24.676], [8.562, 3.359, 16.404], [9.925, 0.135, 17.494], [9.14, 9.348, 24.295], [2.637, 5.852, 22.719], [0.109, 2.351, 22.906], [5.356, 9.351, 22.907], [2.874, 3.243, 19.28], [9.142, 2.35, 24.296], [6.19, 9.429, 20.471], [1.502, 9.804, 17.11], [5.043, 0.6, 24.727], [3.084, 4.959, 20.526], [7.85, 0.601, 24.66], [10.29, 0.599, 24.724], [1.874, 6.711, 16.463], [3.025, 8.347, 16.861], [7.853, 4.102, 24.673], [6.908, 3.945, 20.998], [6.473, 0.6, 23.195], [7.884, 2.357, 22.712], [2.373, 9.425, 20.592], [0.112, 5.851, 22.911], [10.294, 4.098, 24.726], [0.928, 3.051, 15.17], [1.226, 0.6, 23.202], [9.141, 5.847, 24.298], [1.222, 7.828, 21.173], [4.26, 9.231, 20.029], [6.476, 7.6, 23.194], [6.664, 7.528, 20.991], [0.412, 7.028, 19.529], [3.983, 3.583, 13.691], [2.32, 6.289, 19.477], [2.635, 2.346, 22.72], [9.199, 4.964, 17.663], [5.357, 2.351, 22.907], [7.67, 2.086, 20.44], [1.317, 4.064, 21.047], [3.898, 0.774, 14.192], [1.47, 1.47, 17.936], [0.532, 8.275, 16.256], [4.929, 5.314, 19.672], [3.298, 2.61, 16.068], [1.869, 6.01, 14.615], [9.039, 6.126, 15.955], [7.153, 7.531, 14.079], [5.505, 7.209, 17.541], [9.106, 1.101, 15.12], [8.635, 5.467, 12.185], [8.64, 7.785, 15.246], [3.301, 5.421, 13.539], [1.314, 8.945, 18.934], [9.502, 9.061, 14.143], [5.189, 5.417, 17.757], [8.236, 10.415, 19.979], [7.475, 2.124, 18.396], [5.045, 8.747, 12.574], [5.289, 9.172, 15.316], [8.542, 9.657, 18.32], [5.674, 0.349, 14.592], [9.56, 2.272, 20.442], [6.744, 2.709, 16.73], [2.272, 1.91, 14.469], [9.225, 8.092, 18.889], [3.473, 2.105, 17.793], [6.095, 4.445, 16.313]]}, "structure_after_r2SCAN": {"cell_angstrom": [10.5, 10.5, 30.0], "elements": "O O O O O O O O Si O Si O O O Si O Si O O Si O Si O O Si Si Si O O O Si O O O Si O Si O O O Si O O O O O O O O Si Si Si Si O Si O O O O Si O O Si O Si O Si O O O Si Si Hf O O Hf Hf O O O O Hf O O O O O Hf O Hf O O O O Hf O O Hf O Hf O Hf O O O O O O Hf O O O O Hf Hf Hf O Hf O O Hf O O O Hf O Hf O O O Hf Hf O O Hf O Hf O O O Hf O Hf O O O O O O O O O O O O Nb Nb O O Nb O O O O Nb Nb O Nb Nb O Nb O", "tags": "0010101011011011001010000001111001010101011010001010001011110011101010112121222212122121111211212112121222112222121121221121221221221121111212111111111111111111111111111111", "positions_angstrom": [[5.346, 7.885, 5.591], [6.791, 5.822, 5.992], [9.478, 0.477, 12.586], [0.037, 2.566, 6.807], [6.144, 6.489, 11.759], [3.437, 4.273, 8.226], [6.073, 2.184, 14.516], [1.665, 0.792, 5.839], [5.72, 7.312, 13.1], [6.074, 0.533, 10.118], [1.586, 2.216, 6.601], [7.257, 4.821, 10.032], [0.33, 9.328, 10.874], [2.336, 8.826, 7.338], [7.212, 10.17, 9.392], [1.856, 3.306, 10.18], [7.77, 0.373, 6.44], [4.191, 5.452, 5.968], [6.456, 4.027, 12.521], [1.474, 7.513, 7.814], [5.238, 1.742, 12.204], [8.383, 5.905, 6.261], [7.542, 0.557, 8.036], [5.347, 9.317, 7.788], [9.937, 8.491, 6.051], [5.214, 8.133, 8.902], [2.143, 9.734, 5.977], [0.205, 3.962, 12.04], [3.691, -0.005, 11.075], [4.537, 6.511, 13.882], [9.877, 0.122, 11.062], [5.153, 6.782, 7.987], [8.458, 3.424, 8.127], [1.719, 1.984, 12.598], [2.932, 2.97, 9.041], [4.135, 8.133, 10.041], [5.375, 6.476, 6.39], [3.038, 5.136, 16.971], [8.534, 5.994, 7.887], [2.409, 8.284, 11.875], [9.028, 3.075, 6.629], [1.128, 0.084, 15.224], [9.858, 5.012, 9.865], [8.937, 9.77, 6.141], [0.31, 6.723, 11.646], [9.098, 7.178, 5.515], [3.725, 9.862, 5.536], [1.899, 6.135, 7.034], [8.574, 10.265, 10.222], [8.52, 4.809, 8.997], [3.81, 8.922, 11.418], [2.922, 4.879, 6.795], [5.168, 9.394, 6.159], [10.449, 7.977, 7.506], [8.638, -0.142, 13.816], [0.84, 8.941, 5.272], [6.717, 8.584, 9.508], [0.065, 1.526, 10.597], [7.033, 10.263, 13.462], [0.937, 2.679, 11.347], [6.382, 10.398, 5.726], [2.355, 1.893, 7.988], [1.126, 7.92, 10.922], [4.194, 2.307, 9.809], [5.469, 2.974, 13.226], [8.192, 1.866, 5.932], [4.778, 1.166, 10.767], [2.261, 3.598, 6.004], [1.549, 7.41, 9.431], [8.988, 4.465, 5.777], [10.044, 5.319, 11.45], [7.106, 5.198, 11.608], [3.441, 1.909, 24.208], [9.99, 3.067, 18.101], [2.152, 3.662, 24.578], [6.998, 5.317, 20.333], [0.775, 3.661, 23.108], [-0.347, 8.911, 22.811], [7.433, 5.404, 22.617], [7.427, 8.906, 22.617], [4.762, 2.651, 17.956], [3.437, 8.909, 24.208], [2.886, 5.483, 11.738], [4.906, 5.41, 22.81], [4.592, 7.159, 24.629], [8.958, 5.343, 19.75], [2.179, 8.909, 22.625], [9.882, 1.75, 16.48], [6.9, 4.908, 18.347], [0.469, 2.068, 19.748], [6.076, 9.14, 18.39], [7.397, 7.158, 24.569], [3.268, -0.156, 17.634], [5.666, 0.61, 16.304], [0.774, 7.162, 23.11], [1.101, 0.274, 20.72], [2.146, 0.159, 24.579], [4.537, 8.766, 17.08], [0.12, 5.686, 17.612], [3.443, 5.409, 24.206], [7.645, 8.634, 16.403], [6.026, 3.661, 23.103], [5.762, 0.366, 21.027], [9.838, 7.162, 24.633], [4.593, 3.66, 24.63], [2.149, 7.162, 24.581], [8.189, 3.078, 16.361], [9.585, -0.178, 17.482], [8.686, 8.909, 24.2], [2.183, 5.413, 22.624], [-0.345, 1.912, 22.812], [4.902, 8.912, 22.813], [2.515, 2.813, 19.237], [8.688, 1.91, 24.201], [5.765, 9.006, 20.369], [1.096, 9.464, 17.0], [4.589, 0.161, 24.632], [2.691, 4.542, 20.499], [7.396, 0.162, 24.566], [9.836, 0.16, 24.63], [1.509, 6.363, 16.322], [2.617, 8.03, 16.637], [7.399, 3.663, 24.578], [6.469, 3.513, 20.901], [6.019, 0.161, 23.1], [7.43, 1.918, 22.617], [1.947, 9.007, 20.5], [-0.342, 5.412, 22.817], [9.84, 3.659, 24.632], [0.569, 2.653, 15.158], [0.772, 0.161, 23.108], [8.687, 5.408, 24.203], [0.761, 7.441, 21.076], [3.838, 8.815, 19.962], [6.022, 7.161, 23.1], [6.212, 7.101, 20.897], [0.006, 6.645, 19.428], [4.023, 3.602, 13.613], [1.902, 5.854, 19.478], [2.181, 1.907, 22.626], [8.8, 4.67, 17.593], [4.903, 1.912, 22.812], [7.262, 1.657, 20.379], [0.898, 3.642, 20.957], [3.666, 0.585, 14.047], [1.108, 1.137, 17.782], [0.053, 7.941, 16.106], [4.528, 4.956, 19.593], [2.974, 2.281, 15.969], [1.624, 5.733, 14.47], [8.66, 5.851, 15.922], [7.006, 7.367, 14.054], [5.064, 6.865, 17.397], [8.767, 0.783, 15.114], [8.598, 5.506, 12.163], [8.534, 7.587, 15.233], [3.158, 5.316, 13.416], [0.98, 8.505, 18.784], [9.243, 8.855, 13.972], [4.766, 5.071, 17.669], [7.826, 10.021, 19.941], [7.094, 1.742, 18.329], [4.995, 8.695, 12.526], [5.031, 8.968, 15.208], [8.148, 9.344, 18.253], [5.431, 0.134, 14.435], [9.157, 1.849, 20.344], [6.372, 2.416, 16.681], [1.942, 1.552, 14.451], [8.85, 7.774, 18.767], [3.112, 1.754, 17.725], [5.64, 4.125, 16.217]]}, "run_times": ["melt and quench of 2 cells with the learned potential PET-MAD, 64 runs (172 atoms): 2,460 to 5,323 s each on 4 vCPUs (AMD EPYC, Intel Xeon).", "r²SCAN relaxation, 128 runs (172 atoms): 103 to 619 s each on 16 vCPUs (AMD EPYC, Intel Xeon).", "HSE06 single point, 4 runs (172 atoms): 422 to 573 s each on 16 vCPUs (AMD EPYC)."]}